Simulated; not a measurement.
{"formula": "Cu3AsSe2S2", "space_group": "Fmm2", "property": "orbital make-up of the electronic states", "method": {"name": "r²SCAN, with Löwdin's projections of the states", "program": "our DFT code", "known_error": "In our tests on 61 crystals, our DFT code and VASP agreed within 0.05 eV on a centre and 1 point on a share nine times in ten, but another choice of orbitals often changes a share by 10 to 60% of itself, and typically moves a centre by 0.1 eV, or by 0.3 for an early metal's d and 0.7 for a metal's p."}, "notes": ["Our DFT code projects the states on free atoms' orbitals, made orthogonal by Löwdin's method, and our own script averages over energy, so counts and shares are approximate.", "A shell's centre is the mean energy of the middle 80% of its filled states, over all its element's atoms, and its marks are the means around their 10% and 90% points. Its count includes its share of the bonds, so a formally empty shell has one too.", "Energies are from the Fermi level, and states are counted down to −12 eV, or −17 for As 4s, As 4p, Se 4p and S 3p. A shell may have gaps between its marks, so its centre is a mean and needn't be a level. Weight in a distant band can pull a mark far out, and the centre too.", "Densities of states are of both spins, and are converged to about 5%, except beside narrow peaks and in dips. Those at the Fermi level are averaged over about 0.1 eV, so beside a steep edge they take in its tail.", "The rest of the states lies in shells that aren't named, such as most elements' outer s, or in no orbital, as between the atoms. Most metals' empty p shells aren't projected on, so their neighbours' counts and shares take in part of that weight.", "These states are calculated without spin–orbit coupling, which would split Se 4p.", "The remaining notes are on the crystal's structure and ground state.", "r²SCAN puts Cu's and Ag's filled d levels too high, so such a compound's gap is typically 0.6 to 1.1 eV too narrow, and can close."], "values": {"filled_shells": {"Cu 3d": {"electrons_per_atom": 9.7, "centre_eV": -2.42, "lower_mark_eV": -4.2, "upper_mark_eV": -1.2}, "As 4s": {"electrons_per_atom": 1.6, "centre_eV": -12.69, "lower_mark_eV": -16.0, "upper_mark_eV": -6.1}, "As 4p": {"electrons_per_atom": 2.8, "centre_eV": null, "lower_mark_eV": null, "upper_mark_eV": -2.1}, "Se 4p": {"electrons_per_atom": 4.6, "centre_eV": -3.86, "lower_mark_eV": -6.4, "upper_mark_eV": -0.8}, "S 3p": {"electrons_per_atom": 4.7, "centre_eV": -4.51, "lower_mark_eV": -6.7, "upper_mark_eV": -1.1}}, "states_at_the_fermi_level_per_eV_per_atom": 0.15, "mean_states_per_eV_per_atom_in_ranges_from_the_fermi_level": {"−1.5 to 0 eV": 0.7, "−0.3 to 0 eV": 0.27, "0 to 0.3 eV": 0.15, "0 to 1.5 eV": 0.17}, "shares_at_the_fermi_level_percent": {"Cu 3d": 32, "Se 4p": 31, "S 3p": 25, "As 4s": 6, "As 4p": 1, "the rest": 5}, "states_at_the_fermi_level_per_eV_per_atom_of_its_element": {"Cu 3d": 0.13, "As 4s": 0.072, "As 4p": 0.014, "Se 4p": 0.19, "S 3p": 0.15}}, "structure": {"cell": {"a": 7.592, "b": 7.703, "c": 10.787}, "sites": [["Cu", "4a", 0, 0, 0], ["Cu", "8b", 0.25, 0.25, 0.2241], ["As", "4a", 0, 0, 0.4894], ["Se", "8c", 0, 0.245, 0.8598], ["S", "8d", 0.2529, 0, 0.1151]], "relaxed_in": "r²SCAN", "starting_structure": "a calculated one from the Open Quantum Materials Database"}, "ground_state": {"method": "r²SCAN", "program": "our DFT code", "energy_above_hull_meV_per_atom": 28, "magnetic_order": "none"}, "notes_on_the_results": {"notes": ["Part of As 4p lies far down, among the s bands, which pull its lower mark down to −14.2 eV, and can pull its centre too, which comes out at −6.41 eV, so neither is given as a value.", "Within 1.5 eV of the Fermi level the density of states, per eV and atom and averaged over about 0.1 eV, is highest (1.17) at −1.30 eV. It stays above half of that from −2.83 to −0.38 eV. Unaveraged, it is under 0.002, as in a gap or a very light band, from about +0.88 to +1.38 eV."]}, "run_times": {"this_property": ["Our DFT code, r²SCAN single point with density of states (8 atoms, 8×8×8 k-mesh, 14×14×14 k-mesh for the density of states): 37 s on 16 vCPUs (AMD EPYC)."]}}